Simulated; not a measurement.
{"formula": "Cr5SnSe8", "space_group": "Cm", "property": "band gap", "method": {"name": "HSE06, without phonons or spin–orbit coupling", "program": "dft", "known_error": "In our tests HSE06 and r²SCAN disagreed on which magnets are half-metals, as on Co₂MnSi and Co₂FeSi, and we have no test of one spin's gap against measurement."}, "notes": ["HSE06 exaggerates a metal's splitting of the spins, and can make a half-metal of one that really has no such gap, or no moments.", "The calculation keeps the crystal's symmetry, so it could miss a gap that needs orbitals or charges to order, or atoms to pair.", "The remaining notes are on the crystal's structure and ground state.", "Without a U, r²SCAN can turn an insulating sulfide or selenide with moments into a metal, as r²SCAN did GaV₄S₈ in our tests, though most such metals had no gap in HSE06 either.", "r²SCAN can give a metal moments that are too large, or that the real one lacks, and can choose the wrong order.", "r²SCAN's large moments on Cr made several metals' volumes over 5% too large in our tests."], "values": {"band_gap_eV": 0.0, "gap_of_one_spin_eV": 1.69}, "structure": {"cell": {"a": 19.236, "b": 3.659, "c": 9.041, "beta": 104.85}, "sites": [["Cr", "2a", 0, 0, 0], ["Cr", "2a", 0.0482, 0, 0.3552], ["Cr", "2a", 0.34, 0, 0.0272], ["Cr", "2a", 0.639, 0, 0.6993], ["Cr", "2a", 0.6864, 0, 0.0591], ["Sn", "2a", 0.8901, 0, 0.4828], ["Se", "2a", 0.1068, 0, 0.8807], ["Se", "2a", 0.1685, 0, 0.5385], ["Se", "2a", 0.2598, 0, 0.2117], ["Se", "2a", 0.425, 0, 0.8504], ["Se", "2a", 0.5102, 0, 0.5246], ["Se", "2a", 0.5802, 0, 0.1856], ["Se", "2a", 0.7656, 0, 0.8765], ["Se", "2a", 0.9148, 0, 0.1857]], "relaxed_in": "r²SCAN", "starting_structure": "a calculated one from the Alexandria database"}, "ground_state": {"method": "r²SCAN", "program": "dft", "energy_above_hull_meV_per_atom": 45, "band_gap_eV": 0.0, "band_gap_with_spin_orbit_eV": 0.0, "magnetic_order": "ferromagnetic"}, "notes_on_the_results": {"notes": ["It is a half-metal in HSE06: the minority spin has a gap of 1.69 eV, with the Fermi level about 1.1 eV above the gap's lower edge.", "In r²SCAN it is a half-metal too."]}, "run_times": {"this_property": ["HSE06 single point with band energies (14 atoms, 60 k-points, bands at 9 k-points, spin-polarised): 19 min on 16 vCPUs (AMD EPYC).", "HSE06 single point with band energies (14 atoms, 60 k-points, bands at 9 k-points, spin-polarised): 14 min on 32 vCPUs (AMD EPYC).", "PBEsol+U single point, 6 runs (14 atoms, 10 k-points, spin-polarised): 12 to 18 s each on 4 vCPUs (AMD EPYC), summing to 95 s.", "PBEsol+U search for the lowest filling of the orbitals (14 atoms, 10 k-points, spin-polarised, light settings): 2.3 min on 4 vCPUs (AMD EPYC).", "Together these used 13 vCPU-hours."]}}